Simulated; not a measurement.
{"formula": "BaMgRu2O8", "space_group": "P-3", "property": "band gap and magnetic moments under pressure", "method": {"name": "r²SCAN, from cells of slightly less and more volume with the shape and atoms relaxed, at 0 K", "program": "dft", "known_error": "In our tests of r²SCAN on nine mostly stiff crystals without moments, the gap's dE/d ln V was on average 1.0 eV from the measured one and its dE/dP 7 meV per GPa, though a soft crystal's error per GPa can be many times that, and those tests say nothing of a magnet's slopes."}, "notes": ["The remaining notes are on the crystal's structure and ground state.", "r²SCAN can choose the wrong magnetic order, or give one to a crystal that really has none."], "caution": "Some of these results are doubtful; see the notes after them.", "structure": {"cell": {"a": 5.39, "c": 7.398}, "sites": [["Ba", "1a", 0, 0, 0], ["Mg", "1b", 0, 0, 0.5], ["Ru", "2d", "1/3", "2/3", 0.2697], ["O", "2d", "1/3", "2/3", 0.0304], ["O", "6g", 0.0546, 0.3182, 0.3242]], "relaxed_in": "r²SCAN", "starting_structure": "a calculated one from the Alexandria database"}, "values": {"gap_slope_with_pressure_meV_per_GPa": 19.5, "gap_slope_with_log_volume_eV": -0.42, "least_direct_gap_slope_with_log_volume_eV": 0.07, "log_moment_slope_with_log_volume": 0.08, "hydrostatic_bulk_modulus_GPa": 21.4}, "ground_state": {"method": "r²SCAN", "program": "dft", "energy_above_hull_meV_per_atom": 95, "band_gap_eV": 1.29, "magnetic_order": "antiferromagnetic"}, "notes_on_the_results": {"notes": ["With 2% less and more volume (steps of 0.02 in ln V), and the shape and atoms relaxed, in the same magnetic order, the pressure changes by +0.45 and −0.41 GPa, which is a bulk modulus of 21.4 GPa. Each 1% of volume changes a by 0.49% and c by 0.02%.", "The r²SCAN gap changes by +7 meV when squeezed and by −10 meV when stretched, so dE/d ln V is −0.42 eV and dE/dP is 19.5 meV per GPa.", "The least direct gap changes by +1 meV when squeezed and by +4 meV when stretched, so its dE/d ln V is 0.07 eV and its dE/dP is −3.3 meV per GPa. The two sides differ, so that slope is rough.", "The integral of the spin density's size, which is 0.35 μB per atom, changes by −0.16% when squeezed and by +0.15% when stretched, so d ln m/d ln V is 0.08.", "A slope of under 1 eV in the volume is within the method's error, so even its sign is unsure.", "The remaining notes are on the crystal's structure and ground state.", "Without a U, the gap in r²SCAN of a compound with moments on an open d shell can be several times too narrow.", "The ground state leaves out spin–orbit coupling, which is strong on Ru, and can change or remove the moments, and with them the order and any gap."]}, "run_times": {"this_property": ["r²SCAN relaxation in a fixed cell, 5 runs (24 atoms, 96 k-points, spin-polarised): from 21 s (2 steps) to 34 s (4 steps) on 16 vCPUs (Intel Xeon), summing to 2.2 min.", "r²SCAN single point with band energies, 3 runs (24 atoms, 96 k-points, spin-polarised): from 17 s (bands at 24 k-points) to 34 s (bands at 25 k-points) on 16 vCPUs (Intel Xeon), summing to 78 s.", "Together these used 56 vCPU-minutes."]}}